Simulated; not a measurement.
{"material": "amorphous Ta₀.₇Ca₀.₃O₁.₂₅N₀.₅₃ on monolayer MoS₂", "family": "amorphous insulators on monolayer channels", "design": {"channel": "MoS2", "host": "Ta", "guest": "Ca", "share": 0.3, "nitrogen": 0.3}, "what": "one cell of amorphous Ta₀.₇Ca₀.₃O₁.₂₅N₀.₅₃", "formula": "Ca11Ta26N20O46", "method": "Quenched from the melt with the learned potential PET-MAD, which also gave the vibrations, and relaxed with its cell in r²SCAN (our DFT code). The gap with vibrations is from one snapshot, so its difference from the gap at rest is noisy. A gap is at Γ. It passes over one filled level for every 20 anions, and up to as many empty ones that are spread over fewer than ten atoms. The optical permittivity is from r²SCAN in VASP.", "check_against_measurements": {"summary": "This method failed its check, against 20 barriers for holes by photoemission on MoS₂ and WS₂ of one or more layers. A change of insulator was 1.31 eV off (root mean square), where 0.5 was allowed and predicting no change gives 1.28. The values were 1.0 eV off, and the worst, one each of TiO₂ and ZnO, 2.5 eV. Three changes of channel on silica were 0.95 eV off, against 0.57. Six conduction edges by internal photoemission were from 0.4 eV too low to 1.4 eV too high. These figures are from before hydrogen was tethered to the anions in the melt. The channel's gap, which the barrier for electrons subtracts, is unchecked, as are the density, the permittivity and the bonds.", "properties": {}}, "caveats": ["By our own rule, a cell is partly crystallised if its cations' strongest Bragg peak is over half a perfect crystal's. Glassy ones have 0.15 to 0.4 of it, and some lie between.", "The hybrid's gaps of these glasses can miss those of real films by about 2 eV either way. Silica's is 9.9 eV against a measured 8.9 (Afanas'ev and Stesmans, 2000)."], "quench_ps": 13.8, "partly_crystallised": false, "density_g_cm3": 6.406, "optical_permittivity_zz": 4.276, "gap_ev": {"r2scan": 3.028, "hse06": 3.848, "dielectric_dependent_pbe0": 4.47, "dielectric_dependent_pbe0_with_vibrations": 4.448}, "cations": {"Ca": {"anions_around": 5.818, "median_bond_angstrom": 2.382}, "Ta": {"anions_around": 5.385, "median_bond_angstrom": 1.969}}, "largest_force_left_ev_angstrom": 0.05, "structure_from_learned_potential": {"lattice_angstrom": [[11.693, 0.0, 0.0], [0.0, 11.693, 0.0], [0.0, 0.0, 11.693]], "sites_fractional": [["Ca", 0.8865, 0.137, 0.1287], ["Ca", 0.9022, 0.1832, 0.6616], ["N", 0.4562, 0.8397, 0.2728], ["O", 0.2445, 0.8326, 0.8854], ["O", 0.0792, 0.905, 0.4112], ["O", 0.881, 0.5347, 0.0177], ["O", 0.8257, 0.1809, 0.8425], ["Ta", 0.1313, 0.9897, 0.5571], ["O", 0.0518, 0.9927, 0.1273], ["N", 0.3472, 0.029, 0.0217], ["Ca", 0.8277, 0.0051, 0.4092], ["O", 0.5409, 0.9907, 0.6127], ["Ta", 0.0489, 0.2345, 0.3639], ["O", 0.2667, 0.3874, 0.997], ["Ta", 0.0058, 0.4324, 0.5619], ["Ta", 0.7499, 0.0471, 0.8923], ["Ta", 0.3101, 0.7033, 0.9665], ["Ta", 0.8477, 0.7199, 0.2375], ["O", 0.7832, 0.2112, 0.4989], ["N", 0.9019, 0.3488, 0.3151], ["Ca", 0.5626, 0.8708, 0.7622], ["O", 0.5903, 0.4487, 0.106], ["Ta", 0.1418, 0.3588, 0.1016], ["O", 0.3995, 0.2039, 0.6507], ["N", 0.5919, 0.6019, 0.6957], ["Ta", 0.3575, 0.9492, 0.1714], ["O", 0.2117, 0.8704, 0.2456], ["O", 0.2003, 0.0891, 0.6696], ["N", 0.9736, 0.1081, 0.3017], ["N", 0.4787, 0.2653, 0.0973], ["O", 0.6859, 0.7786, 0.1716], ["Ca", 0.3802, 0.2244, 0.275], ["O", 0.9788, 0.3694, 0.71], ["Ta", 0.2858, 0.7908, 0.7232], ["O", 0.5841, 0.0184, 0.9021], ["Ta", 0.6454, 0.2933, 0.1304], ["Ta", 0.6259, 0.9297, 0.2402], ["O", 0.4036, 0.5432, 0.4976], ["O", 0.6541, 0.6267, 0.9639], ["O", 0.9428, 0.6022, 0.3025], ["N", 0.8376, 0.9715, 0.0079], ["Ta", 0.9808, 0.9005, 0.0141], ["Ta", 0.1224, 0.0078, 0.2906], ["N", 0.1438, 0.4362, 0.4469], ["N", 0.2635, 0.6331, 0.7902], ["O", 0.4112, 0.7743, 0.6279], ["Ta", 0.8958, 0.4639, 0.1931], ["O", 0.0175, 0.2669, 0.5279], ["O", 0.5119, 0.3772, 0.661], ["N", 0.3296, 0.4267, 0.2206], ["O", 0.4564, 0.7299, 0.8627], ["O", 0.976, 0.0124, 0.5992], ["Ta", 0.4847, 0.1085, 0.0108], ["O", 0.7697, 0.946, 0.7721], ["Ta", 0.5416, 0.5915, 0.8521], ["Ta", 0.3893, 0.6991, 0.2168], ["O", 0.0604, 0.5066, 0.8895], ["O", 0.6381, 0.9298, 0.3965], ["O", 0.0774, 0.5624, 0.6367], ["Ta", 0.3958, 0.0454, 0.6352], ["O", 0.6427, 0.4464, 0.466], ["N", 0.4701, 0.4463, 0.883], ["Ca", 0.9128, 0.365, 0.9049], ["N", 0.4274, 0.6024, 0.0656], ["O", 0.7539, 0.0218, 0.227], ["O", 0.2787, 0.6371, 0.3203], ["N", 0.1555, 0.8455, 0.6405], ["O", 0.9786, 0.7519, 0.9031], ["Ca", 0.1062, 0.7254, 0.3247], ["Ta", 0.0102, 0.6291, 0.0062], ["Ta", 0.1644, 0.5117, 0.7656], ["Ta", 0.4051, 0.3279, 0.7819], ["O", 0.5292, 0.6235, 0.2639], ["N", 0.0538, 0.4868, 0.1406], ["O", 0.8571, 0.4533, 0.5131], ["O", 0.3266, 0.9838, 0.5062], ["N", 0.1546, 0.1193, 0.4265], ["N", 0.7578, 0.5663, 0.2073], ["O", 0.8057, 0.3431, 0.1017], ["O", 0.0377, 0.2693, 0.0231], ["N", 0.2545, 0.3754, 0.741], ["Ta", 0.293, 0.4667, 0.3879], ["Ca", 0.4747, 0.855, 0.4693], ["Ca", 0.2302, 0.2598, 0.5695], ["Ta", 0.7664, 0.3415, 0.4166], ["N", 0.9654, 0.754, 0.125], ["O", 0.1524, 0.2716, 0.2381], ["O", 0.0429, 0.968, 0.8822], ["O", 0.356, 0.3268, 0.432], ["N", 0.3414, 0.8041, 0.0869], ["O", 0.6646, 0.2823, 0.2899], ["Ta", 0.4066, 0.4285, 0.0775], ["Ca", 0.2234, 0.033, 0.8702], ["N", 0.5139, 0.0357, 0.1709], ["O", 0.1743, 0.6431, 0.0291], ["Ca", 0.9642, 0.8662, 0.7378], ["O", 0.2701, 0.073, 0.2418], ["Ta", 0.5394, 0.5034, 0.575], ["Ta", 0.6245, 0.6148, 0.1314], ["O", 0.417, 0.1993, 0.8784], ["O", 0.8598, 0.8203, 0.3543], ["O", 0.3674, 0.9497, 0.7624], ["O", 0.6807, 0.1675, 0.0343]]}, "structure_after_r2scan": {"lattice_angstrom": [[11.589, -0.096, -0.053], [-0.096, 11.658, 0.058], [-0.053, 0.058, 11.823]], "sites_fractional": [["Ca", 0.8894, 0.1376, 0.1288], ["Ca", 0.8998, 0.184, 0.662], ["N", 0.4549, 0.8342, 0.272], ["O", 0.2478, 0.8328, 0.8843], ["O", 0.0836, 0.9019, 0.4138], ["O", 0.8817, 0.5284, 0.0205], ["O", 0.8268, 0.1854, 0.8429], ["Ta", 0.1288, 0.9867, 0.558], ["O", 0.0493, 0.993, 0.1301], ["N", 0.3423, 0.0302, 0.0247], ["Ca", 0.8227, 0.0079, 0.4099], ["O", 0.5389, 0.9902, 0.6093], ["Ta", 0.0477, 0.233, 0.3664], ["O", 0.2644, 0.3908, 0.9953], ["Ta", 0.0101, 0.4313, 0.5606], ["Ta", 0.7478, 0.052, 0.895], ["Ta", 0.3129, 0.7031, 0.9646], ["Ta", 0.8477, 0.7208, 0.2387], ["O", 0.7789, 0.2114, 0.5004], ["N", 0.9005, 0.3497, 0.3208], ["Ca", 0.5634, 0.8749, 0.7618], ["O", 0.5947, 0.447, 0.098], ["Ta", 0.1471, 0.3668, 0.1104], ["O", 0.403, 0.2035, 0.6496], ["N", 0.5927, 0.6034, 0.6977], ["Ta", 0.3539, 0.9473, 0.1699], ["O", 0.2069, 0.8694, 0.2415], ["O", 0.2041, 0.0883, 0.6652], ["N", 0.9732, 0.1057, 0.3018], ["N", 0.4764, 0.2639, 0.0964], ["O", 0.6867, 0.7778, 0.1693], ["Ca", 0.3808, 0.2253, 0.2732], ["O", 0.9937, 0.3706, 0.7112], ["Ta", 0.2831, 0.788, 0.7247], ["O", 0.5811, 0.0173, 0.9043], ["Ta", 0.6465, 0.294, 0.1316], ["Ta", 0.6261, 0.9276, 0.2389], ["O", 0.4035, 0.542, 0.4959], ["O", 0.6577, 0.6308, 0.9606], ["O", 0.9419, 0.6034, 0.3067], ["N", 0.8357, 0.9745, 0.0085], ["Ta", 0.9786, 0.9012, 0.0166], ["Ta", 0.1216, 0.0068, 0.2929], ["N", 0.1468, 0.4356, 0.4466], ["N", 0.2575, 0.6312, 0.7931], ["O", 0.4052, 0.7729, 0.6269], ["Ta", 0.8972, 0.4655, 0.198], ["O", 0.0182, 0.2657, 0.529], ["O", 0.5176, 0.3769, 0.6604], ["N", 0.3271, 0.427, 0.2126], ["O", 0.4553, 0.7312, 0.8576], ["O", 0.9735, 0.0123, 0.5988], ["Ta", 0.484, 0.1083, 0.0114], ["O", 0.7659, 0.9519, 0.7752], ["Ta", 0.5423, 0.5936, 0.8516], ["Ta", 0.3919, 0.6946, 0.2137], ["O", 0.0567, 0.5085, 0.8903], ["O", 0.6339, 0.9321, 0.3938], ["O", 0.0817, 0.5638, 0.6336], ["Ta", 0.3932, 0.0444, 0.6329], ["O", 0.6444, 0.4515, 0.4674], ["N", 0.4717, 0.4443, 0.8814], ["Ca", 0.9163, 0.3629, 0.9096], ["N", 0.4336, 0.6017, 0.0587], ["O", 0.7522, 0.024, 0.226], ["O", 0.28, 0.6348, 0.3186], ["N", 0.1499, 0.8464, 0.6473], ["O", 0.9734, 0.7536, 0.9073], ["Ca", 0.108, 0.7218, 0.3254], ["Ta", 0.0095, 0.6283, 0.0065], ["Ta", 0.1584, 0.5065, 0.7653], ["Ta", 0.4079, 0.3257, 0.7785], ["O", 0.5313, 0.6162, 0.257], ["N", 0.056, 0.4937, 0.1465], ["O", 0.8578, 0.4512, 0.5189], ["O", 0.3224, 0.9812, 0.5051], ["N", 0.1545, 0.1198, 0.4269], ["N", 0.7588, 0.5652, 0.2059], ["O", 0.8098, 0.3379, 0.1102], ["O", 0.041, 0.2749, 0.0337], ["N", 0.2579, 0.3766, 0.7381], ["Ta", 0.2952, 0.4662, 0.3839], ["Ca", 0.4706, 0.855, 0.4691], ["Ca", 0.2344, 0.2612, 0.5654], ["Ta", 0.7635, 0.3429, 0.4187], ["N", 0.9638, 0.7533, 0.1255], ["O", 0.1522, 0.274, 0.2436], ["O", 0.0432, 0.9694, 0.8865], ["O", 0.3594, 0.3266, 0.4264], ["N", 0.3427, 0.801, 0.0868], ["O", 0.6613, 0.2845, 0.291], ["Ta", 0.4083, 0.4252, 0.0706], ["Ca", 0.2257, 0.0315, 0.8666], ["N", 0.5141, 0.0312, 0.167], ["O", 0.1747, 0.6441, 0.0271], ["Ca", 0.9594, 0.8683, 0.7445], ["O", 0.2712, 0.0707, 0.2448], ["Ta", 0.5408, 0.5053, 0.5751], ["Ta", 0.6268, 0.6147, 0.1253], ["O", 0.4166, 0.1976, 0.8777], ["O", 0.8559, 0.824, 0.3516], ["O", 0.3696, 0.9487, 0.7606], ["O", 0.6769, 0.17, 0.0314]]}, "run_times": ["r²SCAN and HSE06 on the channel in our DFT code, 2 runs (3 to 12 atoms): 8 to 30 s each on 16 vCPUs (AMD EPYC, Intel Xeon).", "melt, quench and vibrations of the glass with PET-MAD, 6 runs (103 atoms): 1,207 to 2,504 s each on 4 vCPUs (AMD EPYC, Intel Xeon).", "r²SCAN relaxation of the glass in our DFT code, 6 runs (103 atoms): 112 to 318 s each on 16 vCPUs (AMD EPYC, Intel Xeon).", "levels of the glass in our DFT code, once with HSE06 and twice with dielectric-dependent PBE0, 6 runs (103 atoms): 246 to 1,634 s each on 16 vCPUs (AMD EPYC, Intel Xeon).", "melt and quench of the film with PET-MAD, 16 runs (123 atoms): 855 to 2,671 s each on 4 vCPUs (AMD EPYC, Intel Xeon).", "relaxation of the sheet on the film with PET-MAD and D3, 16 runs (159 atoms): 214 to 642 s each on 4 vCPUs (AMD EPYC, Intel Xeon).", "r²SCAN+rVV10 relaxation of the stack in our DFT code, 16 runs (159 atoms): 57 to 133 s each on 16 vCPUs (AMD EPYC, Intel Xeon)."]}